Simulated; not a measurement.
{"formula": "SrMgIn", "space_group": "C2/m", "property": "orbital make-up of the electronic states", "method": {"name": "r²SCAN, with Löwdin's projections of the states", "program": "our DFT code", "known_error": "In our tests on 61 crystals, our DFT code and VASP agreed within 0.05 eV on a centre and 1 point on a share nine times in ten, but another choice of orbitals often changes a share by 10 to 60% of itself, and typically moves a centre by 0.1 eV, or by 0.3 for an early metal's d and 0.7 for a metal's p."}, "notes": ["Our DFT code projects the states on free atoms' orbitals, made orthogonal by Löwdin's method, and our own script averages over energy, so counts and shares are approximate.", "A shell's centre is the mean energy of the middle 80% of its filled states, over all its element's atoms, and its marks are the means around their 10% and 90% points. Its count includes its share of the bonds, so a formally empty shell has one too.", "Energies are from the Fermi level, and states are counted down to −17 eV. A shell may have gaps between its marks, so its centre is a mean and needn't be a level. Weight in a distant band can pull a mark far out, and the centre too.", "Densities of states are of both spins, and are converged to about 5%, except beside narrow peaks and in dips. Those at the Fermi level are averaged over about 0.1 eV, so beside a steep edge they take in its tail.", "The rest of the states lies in shells that aren't named, such as most elements' outer s, or in no orbital, as between the atoms. Most metals' empty p shells aren't projected on, so their neighbours' counts and shares take in part of that weight.", "The empty d shell of Sr is projected on for the shares, and not for the counts.", "The d shell of Sr is wide enough to take in part of the neighbours' states, so its weight at the Fermi level can be too high.", "These states are calculated without spin–orbit coupling, which would split In 5p."], "caution": "The crystal's structure or ground state is in some doubt; see the notes after the results.", "structure": {"cell": {"a": 11.975, "b": 5.058, "c": 8.227, "beta": 131.91}, "sites": [["Sr", "4i", 0.0507, 0, 0.3031], ["Mg", "4i", 0.3281, 0, 0.9043], ["In", "4i", 0.3402, 0, 0.294]], "relaxed_in": "r²SCAN", "starting_structure": "a calculated one from the Alexandria database"}, "values": {"filled_shells": {"In 5s": {"electrons_per_atom": 1.5, "centre_eV": -5.39, "lower_mark_eV": -6.8, "upper_mark_eV": -2.1}, "In 5p": {"electrons_per_atom": 3.3, "centre_eV": -1.53, "lower_mark_eV": -4.0, "upper_mark_eV": -0.3}}, "states_at_the_fermi_level_per_eV_per_atom": 0.54, "mean_states_per_eV_per_atom_in_ranges_from_the_fermi_level": {"−1.5 to 0 eV": 0.6, "−0.3 to 0 eV": 0.62, "0 to 0.3 eV": 0.5, "0 to 1.5 eV": 0.5}, "shares_at_the_fermi_level_percent": {"In 5p": 46, "Sr 4d": 38, "In 5s": 2, "the rest": 14}, "states_at_the_fermi_level_per_eV_per_atom_of_its_element": {"Sr 4d": 0.62, "In 5s": 0.033, "In 5p": 0.74}}, "ground_state": {"method": "r²SCAN", "program": "our DFT code", "energy_above_hull_meV_per_atom": 39, "magnetic_order": "none"}, "notes_on_the_results": {"notes": ["Within 1.5 eV of the Fermi level the density of states, per eV and atom and averaged over about 0.1 eV, is highest (0.75) at −0.35 eV. It stays above half of that from −1.88 to +0.38 eV, which reaches beyond those 1.5 eV. Within 1.5 eV of the Fermi level it is lowest (0.36) at +0.50 eV.", "The remaining notes are on the crystal's structure and ground state.", "The crystal lies 39 meV per atom above another structure of this formula, one built by analogy with a form of SrMgPt, in space group P4/nmm."]}, "run_times": {"this_property": ["Our DFT code, r²SCAN single point with density of states, 2 runs (6 atoms, 8×8×8 k-mesh, 15×15×15 k-mesh for the density of states): 45 to 66 s each on 16 vCPUs (Intel Xeon).", "Of these, the runs added for the analysis of the shells (methods run: r²SCAN) used 18 vCPU-minutes.", "Of these, the runs added for the analysis of the Fermi level (methods run: r²SCAN) used 12 vCPU-minutes.", "A calculation may also rest on runs that weren't added for it."]}}